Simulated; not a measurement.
{"formula": "C6H8ClNO", "space_group": "P2_1/c", "property": "electric field gradients and quadrupole couplings", "method": {"name": "r²SCAN+rVV10", "program": "dft", "known_error": "In our tests on 74 crystals, 83 quadrupole couplings of various elements lay typically 10% from the measured ones, and within 25% four times in five, though small ones can be far off."}, "notes": ["The gradients are for atoms at rest. Vzz is the tensor's principal value of largest size. A coupling is the size of eQVzz/h, for the isotope's tabulated quadrupole moment Q (Stone, IAEA, INDC(NDS)-0833, 2021). A site's number counts its element's sites in the structure's order.", "Our tests had no ²H, and no ¹⁴N in a molecule. Where water or a CH₃, NH₃ or NH₄ group turns, a measured coupling is an average, and can be far smaller.", "The remaining notes are on the crystal's structure and ground state.", "In a crystal of molecules, the gap in r²SCAN+rVV10 was typically 35 to 45% narrower than by G₀W₀ in our tests."], "caution": "Some of these results are doubtful; see the notes after them.", "values": {"sites": {"C1": {"Vzz_1e21_V_per_m2": 2.03, "asymmetry": 0.14}, "C2": {"Vzz_1e21_V_per_m2": 2.75, "asymmetry": 0.14}, "C3": {"Vzz_1e21_V_per_m2": -3.53, "asymmetry": 0.04}, "C4": {"Vzz_1e21_V_per_m2": 2.9, "asymmetry": 0.98}, "C5": {"Vzz_1e21_V_per_m2": 2.25, "asymmetry": 0.13}, "C6": {"Vzz_1e21_V_per_m2": 2.73, "asymmetry": 0.16}, "H1": {"Vzz_1e21_V_per_m2": 2.82, "asymmetry": 0.08, "isotope": "2H", "quadrupole_coupling_size_MHz": 0.195, "highest_NQR_line_MHz": 0.15}, "H2": {"Vzz_1e21_V_per_m2": 2.84, "asymmetry": 0.08, "isotope": "2H", "quadrupole_coupling_size_MHz": 0.196, "highest_NQR_line_MHz": 0.151}, "H3": {"Vzz_1e21_V_per_m2": 2.83, "asymmetry": 0.04, "isotope": "2H", "quadrupole_coupling_size_MHz": 0.196, "highest_NQR_line_MHz": 0.149}, "H4": {"Vzz_1e21_V_per_m2": 3.33, "asymmetry": 0.16, "isotope": "2H", "quadrupole_coupling_size_MHz": 0.23, "highest_NQR_line_MHz": 0.182}, "H5": {"Vzz_1e21_V_per_m2": 2.53, "asymmetry": 0.02, "isotope": "2H", "quadrupole_coupling_size_MHz": 0.175, "highest_NQR_line_MHz": 0.132}, "H6": {"Vzz_1e21_V_per_m2": 2.8, "asymmetry": 0.07, "isotope": "2H", "quadrupole_coupling_size_MHz": 0.194, "highest_NQR_line_MHz": 0.149}, "H7": {"Vzz_1e21_V_per_m2": 2.87, "asymmetry": 0.06, "isotope": "2H", "quadrupole_coupling_size_MHz": 0.198, "highest_NQR_line_MHz": 0.151}, "H8": {"Vzz_1e21_V_per_m2": 2.9, "asymmetry": 0.04, "isotope": "2H", "quadrupole_coupling_size_MHz": 0.201, "highest_NQR_line_MHz": 0.153}, "O": {"Vzz_1e21_V_per_m2": 14.9, "asymmetry": 0.73, "isotope": "17O", "quadrupole_coupling_size_MHz": 9.21, "highest_NQR_line_MHz": 2.55}, "N": {"Vzz_1e21_V_per_m2": 2.03, "asymmetry": 0.5, "isotope": "14N", "quadrupole_coupling_size_MHz": 1.0, "highest_NQR_line_MHz": 0.875}, "Cl": {"Vzz_1e21_V_per_m2": -3.82, "asymmetry": 0.48, "Vzz_axis": "at 81° to the line to its nearest atom, an H", "isotope": "35Cl", "quadrupole_coupling_size_MHz": 7.54, "highest_NQR_line_MHz": 3.91}}}, "structure": {"cell": {"a": 6.346, "b": 6.089, "c": 16.725, "beta": 90.04}, "sites": [["C", "4e", 0.1835, 0.0104, 0.2433], ["C", "4e", 0.1836, 0.0089, 0.3263], ["C", "4e", 0.2514, 0.1967, 0.2022], ["C", "4e", 0.2525, 0.1933, 0.367], ["C", "4e", 0.3169, 0.1174, 0.7441], ["C", "4e", 0.3181, 0.1193, 0.827], ["H", "4e", 0.1314, 0.6348, 0.8589], ["H", "4e", 0.1323, 0.6334, 0.7102], ["H", "4e", 0.1201, 0.2301, 0.9764], ["H", "4e", 0.2341, 0.0572, 0.0989], ["H", "4e", 0.2519, 0.0333, 0.477], ["H", "4e", 0.3695, 0.5235, 0.3605], ["H", "4e", 0.3674, 0.5262, 0.211], ["H", "4e", 0.3859, 0.2309, 0.9762], ["O", "4e", 0.256, 0.2049, 0.1213], ["N", "4e", 0.253, 0.1926, 0.4543], ["Cl", "4e", 0.2425, 0.793, 0.0191]], "relaxed_in": "r²SCAN+rVV10", "starting_structure": "a measured one from the Crystallography Open Database"}, "ground_state": {"method": "r²SCAN+rVV10", "program": "dft", "energy_above_hull_meV_per_atom": 163, "magnetic_order": "none"}, "notes_on_the_results": {"notes": ["By Löwdin's projections, Cl's p orbital along the axis of Vzz holds 1.96 electrons, and the two across it 1.86 each on average. These counts move charge from anions to cations, so they compare only between sites with like neighbours, and to about 0.03 electron. In our tests an imbalance of under 0.2 electron followed the gradient poorly.", "Where the asymmetry is near 1, Vzz's sign and axis say little."]}, "run_times": {"this_property": ["r²SCAN+rVV10 single point with electric field gradients (68 atoms, 60 k-points): 31 s on 16 vCPUs (Intel Xeon).", "r²SCAN+rVV10 single point (68 atoms, 60 k-points): 36 s on 16 vCPUs (Intel Xeon).", "Together these used 18 vCPU-minutes."]}}